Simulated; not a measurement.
{"formula": "CeCuS2", "space_group": "P2_1/c", "property": "magnetic ground state among collinear orders", "method": {"name": "r²SCAN", "program": "dft", "known_error": "On compounds of Ce, Yb and the actinides in our tests, it told rightly whether a magnet has a net moment or is an antiferromagnet in 29 of 41, and gave moments to 30 of 43 that have no magnetic order."}, "notes": ["The moments are spins alone, and a site's is that within a sphere whose radius is about 0.4 of its atom's shortest bond.", "A real form can lie above another if it is made at high pressure or temperature. DFT can also misrank two forms, as r²SCAN puts rutile above anatase, and hcp Co above bcc.", "r²SCAN leaves the 4f electron of trivalent Ce at the Fermi level, which can make an insulator a metal. A partly filled 4f shell has several states in r²SCAN, and a calculation can end in one that is up to 0.1 eV per atom above the lowest.", "Beside the open 4f shell of trivalent Ce, Eu or Yb, the gap in r²SCAN usually opens at the 4f levels, and was 4 to 8 times too narrow in our tests on five oxides.", "The moment on Ce is the spin alone, without the orbital moment, which opposes the spin and is usually larger."], "caution": "Some of these results are doubtful; see the notes after them.", "structure": {"cell": {"a": 6.567, "b": 7.232, "c": 6.875, "beta": 98.09}, "sites": [["Ce", "4e", 0.1907, 0.0533, 0.3038], ["Cu", "4e", 0.4241, 0.66, 0.4493], ["S", "4e", 0.0897, 0.7257, 0.4981], ["S", "4e", 0.4151, 0.1171, 0.7229]], "relaxed_in": "r²SCAN", "starting_structure": "a measured one from the Crystallography Open Database"}, "values": {"magnetic_order": "ferromagnetic", "kind_of_order_is_decided_in_this_method": false, "net_moment_μB_per_formula_unit": 1.0, "magnetisation_T": 0.14, "site_moments_μB": {"Ce": 0.99}, "list_of_orders": [{"order": "parallel spins", "energy_meV_per_magnetic_atom": 0}, {"order": "spins opposed in none of the Ce–Ce pairs at 4.01 Å, none at 4.40 Å, half at 4.62 Å and half at 5.57 Å", "energy_meV_per_magnetic_atom": 0.5}, {"order": "spins opposed in none of the Ce–Ce pairs at 4.01 Å, half at 4.40 Å, all at 4.62 Å and half at 5.57 Å", "energy_meV_per_magnetic_atom": 1.1}, {"order": "spins opposed in none of the Ce–Ce pairs at 4.01 Å, all at 4.40 Å, none at 4.62 Å and all at 5.57 Å", "energy_meV_per_magnetic_atom": 1.5}]}, "ground_state": {"method": "r²SCAN", "program": "dft", "energy_above_hull_meV_per_atom": 8}, "notes_on_the_results": {"notes": ["By their coarse meshes of k-points, the list's energies can be several meV off.", "The crystal lies 8 meV per atom above another structure of this formula, one from Alexandria in space group Pnma.", "The magnetic order is undecided, since the lowest states are too close to rank with confidence. One of them has opposed spins and no net moment, and the values are for another. The pairs that S bridges at over 140° are Ce–S–Ce at 5.57 Å (148 to 150°).", "This is the lowest state found from 14 collinear starts. The list's distances and energies, per Ce, are from rougher runs with fewer k-points, on the structure relaxed from parallel spins. With the full k-points, and relaxed only where that promised a gain, the best other state lies within 0.1 meV per Ce of it. The gap depends on the order: in r²SCAN and on the same k-points, another state, with opposed spins and no net moment, has a gap that is 0.11 eV wider. In the rougher runs, an opposed order at +1.7 meV per Ce has a gap in r²SCAN that is 0.19 eV wider than parallel spins'. The list leaves out further states, from +1.5 up."]}}